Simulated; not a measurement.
{"material": "amorphous SiO₂/largely crystalline HfO₂ with an oxide layer of 50% Ga and 50% In", "family": "dipole layers between amorphous silica and largely crystalline hafnia", "design": {"dopant": "Ga", "codopant": "In", "share": 50}, "added_cations_1e14_per_cm2": {"Ga": 3.63, "In": 3.63}, "method": "Learned potentials made this structure. NEP89 quenched the two films, and PET-MAD relaxed them, and then, with every mass set to 25 u, melted the middle of the stack at 5000 K, held it at 3200 K for 4.5 ps, cooled it to 1400 K in 9 ps and then to 100 K, and relaxed it. r²SCAN at 500 eV (PAW, Γ point, dipole correction) then relaxed it for up to 12 steps, towards 0.12 eV/Å. Atoms tagged 0 stayed where the potentials put them, and those tagged 2 moved as one body. The undoped stacks' and crystalline oxides' values were calculated beforehand in the DFT code, with the same PAW files. A threshold shift is the vacuum step of a blank, which is the same stack with a layer of HfO₂, less this stack's.", "check_against_measurements": "This method missed its check: for six elements, differences between mean shifts were 0.32 V off, where 0.25 was allowed and predicting no change gives 0.44. That supports a large change's direction, and not its size. The other quantities are unchecked. No measured shift was compared for Ga. No measured shift was compared for In.", "limits": "There is no silicon channel, gate metal or fixed charge, and the layer was put at the interface by hand. The potentials have no explicit long-range electrostatics. PET-MAD's energies favour large dipoles more than r²SCAN's do, so it probably exaggerates differences between layers. The slab's free faces can set its gap. The melt's height is fixed by an assumed volume for each oxide, which the added thickness mostly repeats.", "note": "This is one small glass. Its step scatters from glass to glass by 0.6 to 1.2 V, depending on the layer, so only the mean of many is a prediction. A state's shares are as the DFT code divides it among the atoms, and another division would give other shares.", "zero_of_the_shifts": "The blank only adds HfO₂ to HfO₂, which should shift nothing, yet its vacuum step lies 0.26 ± 0.05 V from that of the stack with no layer, for an unknown cause. So the zero of these shifts is unsure by about that much, and those from the blank were mostly more negative than the measured ones. This layer's mean shift is negative from the blank and positive from the stack with no layer, so the calculation doesn't show which way it moves a threshold.", "threshold_shift_of_all_cells_V": {"mean": -0.091, "standard_error": 0.069, "cells": 128, "mean_from_the_stack_with_no_layer": 0.173}, "r2SCAN": {"vacuum_step_hafnia_less_silica_eV": -1.245, "slab_gap_eV": 3.378, "highest_filled_state_shares": {"O": 0.96, "Si": 0.0, "Hf": 0.04, "In": 0.0, "Ga": 0.0}, "lowest_empty_state_shares": {"O": 0.53, "Si": 0.01, "Hf": 0.12, "In": 0.32, "Ga": 0.01}, "threshold_shift_V": -0.347, "largest_force_left_eV_per_angstrom": 0.087, "dopants": {"Ga": {"effective_coordination_number": 3.85, "oxygen_bond_angstrom": 1.842, "share_of_its_oxygens_on_Si": 0.54, "share_of_its_oxygens_on_Hf": 0.38}, "In": {"effective_coordination_number": 4.57, "oxygen_bond_angstrom": 2.119, "share_of_its_oxygens_on_Si": 0.44, "share_of_its_oxygens_on_Hf": 0.72}}, "Si_O_Si_bridges": 40, "oxygens_on_one_Si": 16, "O_O_bonds": 0}, "structure_from_the_learned_potentials": {"cell_angstrom": [10.5, 10.5, 29.0], "elements": "O O O Si O Si O Si O O O Si Si O Si O Si O O Si O O O Si Si O O O Si Si O Si O Si O Si O Si O Si O O Si O Si O O O O Si O O O O O O O O O O Si O Si O Si O O O O O Si O O O O O Hf O Hf Hf Hf Hf O O O O Hf O O Hf O O Hf O O Hf O O Hf O O O Hf O O O O Hf O Hf Hf O O O Hf O Hf O Hf O Hf O O Hf O O O O O O O O O O Hf Hf O Hf O Hf O O Hf O In O O In O In O In O O O Ga Ga O Ga Ga O O O O", "tags": "00010110010111000001011011011100011010101001101101001010110000110101000111112111221121212222221222112111212122122211121211122221211211212212211211111111111111111111", "positions_angstrom": [[5.747, 2.725, 7.734], [1.735, 3.892, 5.766], [0.318, 4.396, 7.912], [6.203, 3.172, 9.193], [6.294, 5.914, 7.594], [3.598, 3.5, 10.475], [2.321, 4.061, 9.686], [0.259, 4.372, 6.285], [9.318, 0.576, 5.504], [2.264, 4.801, 14.017], [5.131, 6.697, 5.498], [0.748, 8.412, 12.171], [0.898, 4.757, 9.364], [3.482, 3.988, 12.031], [8.843, 1.992, 6.164], [10.344, 5.91, 5.881], [7.461, 5.685, 8.696], [9.013, 8.357, 6.144], [1.593, 8.544, 7.868], [6.075, 9.512, 11.405], [6.5, 4.325, 5.543], [5.677, 9.078, 9.898], [4.2, 7.288, 17.611], [5.953, 2.95, 6.145], [1.607, 7.926, 9.403], [6.814, 8.19, 12.097], [3.918, 0.04, 8.731], [10.314, 4.086, 10.399], [1.203, 6.07, 13.863], [4.263, 8.965, 9.069], [9.634, 3.344, 5.674], [9.035, 6.769, 6.346], [1.346, 0.962, 8.536], [8.133, 7.002, 16.467], [3.644, 1.9, 10.656], [6.416, 5.857, 5.965], [0.66, 8.584, 10.537], [2.049, 9.017, 6.385], [6.601, 1.933, 10.148], [10.226, 0.905, 8.567], [7.162, 6.493, 10.058], [4.352, 7.884, 7.837], [3.193, 3.701, 6.494], [1.19, 6.352, 9.386], [6.585, 6.573, 11.566], [0.735, 9.336, 5.528], [3.101, 8.278, 9.967], [5.018, 6.359, 11.717], [9.304, 1.963, 7.733], [7.221, 1.717, 11.626], [8.743, 6.346, 7.918], [9.842, 10.011, 7.84], [8.03, 3.446, 14.724], [4.4, 3.028, 5.581], [7.344, 0.066, 11.702], [3.531, 5.275, 6.975], [4.995, 4.03, 9.844], [8.848, 5.538, 16.255], [7.236, 1.981, 5.829], [2.794, 10.474, 6.493], [9.833, 9.723, 6.24], [7.792, 6.409, 5.39], [10.05, 2.635, 11.135], [8.564, 2.563, 11.863], [3.943, 6.858, 6.601], [9.941, 1.35, 10.114], [7.516, 4.09, 9.013], [1.617, 7.033, 12.595], [2.828, 7.73, 5.788], [3.059, 2.506, 7.616], [2.815, 0.906, 7.845], [4.815, 10.066, 12.209], [2.063, 8.525, 19.982], [6.169, 3.73, 17.346], [3.072, 1.669, 13.548], [0.257, 3.754, 17.964], [0.346, 5.641, 23.179], [1.954, 3.954, 19.944], [5.341, 1.527, 17.499], [0.345, 8.34, 18.861], [2.097, 8.306, 22.074], [7.345, 5.642, 23.179], [0.649, 2.49, 12.295], [1.157, 0.937, 15.567], [7.346, 6.894, 21.596], [3.441, 2.054, 17.073], [9.095, 8.305, 22.077], [4.099, 10.317, 18.111], [7.343, 4.17, 21.791], [5.592, 3.054, 22.081], [0.344, 9.42, 21.792], [9.094, 4.494, 23.606], [7.346, 0.39, 23.185], [7.343, 1.644, 21.604], [8.459, 10.277, 14.995], [0.345, 0.389, 23.186], [5.6, 9.742, 23.607], [2.095, 4.492, 23.609], [2.963, 7.808, 15.968], [1.637, 1.502, 18.732], [7.348, 9.423, 21.788], [5.815, 8.585, 19.88], [10.157, 1.628, 19.111], [2.035, 8.752, 17.547], [5.59, 1.686, 23.558], [4.378, 6.672, 15.079], [2.093, 6.934, 23.547], [2.239, 3.429, 18.074], [5.595, 6.937, 23.549], [3.844, 5.642, 23.177], [8.477, 5.239, 14.169], [3.842, 4.169, 21.789], [9.093, 9.741, 23.61], [9.097, 1.684, 23.558], [2.129, 0.302, 17.142], [0.652, 6.465, 18.595], [5.112, 5.392, 16.623], [2.092, 1.682, 23.56], [0.059, 4.932, 19.681], [5.592, 4.496, 23.603], [6.942, 0.173, 19.901], [6.034, 1.39, 15.679], [8.924, 8.225, 17.164], [2.093, 3.052, 22.084], [0.345, 6.893, 21.594], [3.845, 6.894, 21.594], [2.098, 9.74, 23.605], [3.11, 9.659, 15.328], [9.097, 6.935, 23.551], [7.779, 7.223, 14.871], [3.403, 4.806, 17.271], [0.345, 1.642, 21.602], [1.355, 6.962, 15.198], [5.879, 1.766, 19.457], [9.093, 3.054, 22.083], [3.859, 8.607, 19.012], [3.842, 1.643, 21.602], [5.598, 8.306, 22.075], [8.587, 5.366, 19.076], [3.847, 0.389, 23.185], [3.85, 9.422, 21.791], [9.33, 3.179, 20.033], [8.647, 10.413, 16.896], [0.345, 4.169, 21.792], [7.441, 7.047, 19.407], [10.318, 5.304, 13.624], [9.108, 8.18, 19.949], [4.298, 5.454, 13.367], [8.891, 1.877, 17.485], [8.293, 3.895, 17.53], [1.387, 9.73, 12.818], [8.236, 8.907, 13.596], [9.768, 8.072, 12.689], [6.048, 2.151, 12.723], [5.382, 4.347, 14.784], [4.314, 1.298, 12.236], [6.357, 2.759, 14.595], [7.424, 5.63, 12.546], [2.048, 0.192, 14.168], [2.097, 3.201, 13.056], [0.011, 10.239, 17.855], [6.884, 10.394, 17.875], [6.774, 6.673, 17.354], [8.846, 0.336, 19.798]]}, "structure_after_r2SCAN": {"cell_angstrom": [10.5, 10.5, 29.0], "elements": "O O O Si O Si O Si O O O Si Si O Si O Si O O Si O O O Si Si O O O Si Si O Si O Si O Si O Si O Si O O Si O Si O O O O Si O O O O O O O O O O Si O Si O Si O O O O O Si O O O O O Hf O Hf Hf Hf Hf O O O O Hf O O Hf O O Hf O O Hf O O Hf O O O Hf O O O O Hf O Hf Hf O O O Hf O Hf O Hf O Hf O O Hf O O O O O O O O O O Hf Hf O Hf O Hf O O Hf O In O O In O In O In O O O Ga Ga O Ga Ga O O O O", "tags": "00010110010111000001011011011100011010101001101101001010110000110101000111112111221121212222221222112111212122122211121211122221211211212212211211111111111111111111", "positions_angstrom": [[5.747, 2.725, 7.734], [1.735, 3.892, 5.766], [0.318, 4.396, 7.912], [6.184, 3.189, 9.192], [6.294, 5.914, 7.594], [3.562, 3.523, 10.463], [2.299, 4.084, 9.656], [0.259, 4.372, 6.285], [9.318, 0.576, 5.504], [1.997, 4.883, 13.89], [5.131, 6.697, 5.498], [0.581, 8.476, 12.068], [0.865, 4.763, 9.369], [3.407, 4.025, 12.01], [8.843, 1.992, 6.164], [10.344, 5.91, 5.881], [7.461, 5.685, 8.696], [9.013, 8.357, 6.144], [1.593, 8.544, 7.868], [5.972, 9.522, 11.381], [6.5, 4.325, 5.543], [5.638, 9.081, 9.868], [3.669, 7.368, 17.546], [5.953, 2.95, 6.145], [1.561, 7.928, 9.391], [6.689, 8.193, 12.05], [3.918, 0.04, 8.731], [10.276, 4.077, 10.39], [0.898, 6.107, 13.742], [4.22, 8.96, 9.062], [9.634, 3.344, 5.674], [9.035, 6.769, 6.346], [1.346, 0.962, 8.536], [7.672, 7.144, 16.347], [3.582, 1.926, 10.635], [6.416, 5.857, 5.965], [0.548, 8.626, 10.434], [2.049, 9.017, 6.385], [6.547, 1.931, 10.128], [10.226, 0.905, 8.567], [7.115, 6.494, 10.044], [4.352, 7.884, 7.837], [3.193, 3.701, 6.494], [1.138, 6.359, 9.4], [6.411, 6.606, 11.498], [0.735, 9.336, 5.528], [3.048, 8.289, 9.962], [4.825, 6.482, 11.559], [9.304, 1.963, 7.733], [7.114, 1.739, 11.63], [8.743, 6.346, 7.918], [9.842, 10.011, 7.84], [7.687, 3.562, 14.784], [4.4, 3.028, 5.581], [7.231, 0.083, 11.709], [3.531, 5.275, 6.975], [4.971, 4.042, 9.842], [8.414, 5.691, 16.219], [7.236, 1.981, 5.829], [2.794, 10.474, 6.493], [9.833, 9.723, 6.24], [7.792, 6.409, 5.39], [9.969, 2.63, 11.121], [8.476, 2.563, 11.838], [3.943, 6.858, 6.601], [9.905, 1.338, 10.107], [7.516, 4.09, 9.013], [1.378, 7.054, 12.481], [2.828, 7.73, 5.788], [3.059, 2.506, 7.616], [2.815, 0.906, 7.845], [4.7, 10.07, 12.165], [1.404, 8.712, 19.846], [5.657, 3.868, 17.26], [2.925, 1.705, 13.507], [-0.306, 3.936, 17.806], [-0.318, 5.824, 23.025], [1.33, 4.081, 19.804], [4.758, 1.619, 17.361], [-0.283, 8.481, 18.704], [1.432, 8.488, 21.92], [6.68, 5.825, 23.025], [0.559, 2.476, 12.284], [0.715, 0.993, 15.362], [6.682, 7.077, 21.442], [2.867, 2.155, 16.92], [8.431, 8.488, 21.923], [3.509, 10.412, 18.003], [6.679, 4.353, 21.637], [4.928, 3.237, 21.927], [-0.32, 9.603, 21.638], [8.429, 4.677, 23.452], [6.682, 0.572, 23.031], [6.679, 1.826, 21.45], [8.012, 10.435, 14.904], [-0.319, 0.571, 23.032], [4.935, 9.925, 23.453], [1.431, 4.675, 23.455], [2.522, 7.916, 15.884], [1.075, 1.65, 18.592], [6.683, 9.606, 21.634], [5.18, 8.725, 19.741], [9.608, 1.751, 19.062], [1.47, 8.833, 17.405], [4.926, 1.869, 23.404], [3.952, 6.805, 14.975], [1.429, 7.117, 23.393], [1.661, 3.562, 17.932], [4.93, 7.12, 23.395], [3.179, 5.824, 23.023], [8.188, 5.322, 14.149], [3.177, 4.351, 21.635], [8.429, 9.923, 23.456], [8.432, 1.867, 23.404], [1.57, 0.409, 17.023], [0.067, 6.615, 18.464], [4.62, 5.488, 16.519], [1.428, 1.865, 23.406], [-0.549, 5.093, 19.529], [4.928, 4.679, 23.449], [6.334, 0.314, 19.758], [5.571, 1.539, 15.582], [8.431, 8.385, 17.054], [1.428, 3.234, 21.93], [-0.32, 7.076, 21.44], [3.181, 7.077, 21.44], [1.433, 9.922, 23.45], [2.732, 9.764, 15.288], [8.433, 7.118, 23.397], [7.476, 7.342, 14.725], [2.894, 4.888, 17.132], [-0.32, 1.824, 21.448], [0.96, 7.026, 15.063], [5.26, 1.889, 19.299], [8.429, 3.236, 21.929], [3.223, 8.711, 18.909], [3.178, 1.825, 21.448], [4.933, 8.488, 21.921], [7.99, 5.538, 18.964], [3.183, 0.572, 23.031], [3.185, 9.604, 21.637], [8.705, 3.332, 19.864], [8.098, 10.574, 16.804], [-0.319, 4.351, 21.638], [6.818, 7.208, 19.253], [10.005, 5.352, 13.514], [8.467, 8.357, 19.791], [4.034, 5.663, 13.231], [8.376, 2.0, 17.394], [7.777, 4.009, 17.419], [1.293, 9.768, 12.68], [8.071, 9.027, 13.537], [9.59, 8.219, 12.595], [5.914, 2.184, 12.686], [5.019, 4.484, 14.68], [4.195, 1.3, 12.229], [6.012, 2.903, 14.543], [7.117, 5.601, 12.521], [1.772, 0.301, 14.057], [1.993, 3.253, 13.008], [-0.523, 10.396, 17.746], [6.307, 10.522, 17.744], [6.261, 6.846, 17.153], [8.239, 0.482, 19.664]]}, "run_times": ["melt and quench of 2 cells with the learned potential PET-MAD, 64 runs (164 atoms): 2,065 to 4,685 s each on 4 vCPUs (AMD EPYC, Intel Xeon).", "r²SCAN relaxation, 128 runs (164 atoms): 97 to 764 s each on 16 vCPUs (AMD EPYC, Intel Xeon).", "HSE06 single point, 4 runs (164 atoms): 404 to 773 s each on 16 vCPUs (AMD EPYC, Intel Xeon)."]}